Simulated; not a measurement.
{"formula": "TlAgHg2Cl6", "space_group": "C2/c", "property": "orbital make-up of the electronic states", "method": {"name": "r²SCAN+rVV10, with Löwdin's projections of the states", "program": "our DFT code", "known_error": "In our tests on 61 crystals, our DFT code and VASP agreed within 0.05 eV on a centre and 1 point on a share nine times in ten, but another choice of orbitals often changes a share by 10 to 60% of itself, and typically moves a centre by 0.1 eV, or by 0.3 for an early metal's d and 0.7 for a metal's p."}, "notes": ["Our DFT code projects the states on free atoms' orbitals, made orthogonal by Löwdin's method, and our own script averages over energy, so counts and shares are approximate.", "A shell's centre is the mean energy of the middle 80% of its filled states, over all its element's atoms, and its marks are the means around their 10% and 90% points. Its count includes its share of the bonds, so a formally empty shell has one too.", "Energies are from the valence-band top, and states are counted down to −12 eV, or −17 for Tl 6s, Tl 6p, Hg 5d and Cl 3p. A shell may have gaps between its marks, so its centre is a mean and needn't be a level. Weight in a distant band can pull a mark far out, and the centre too.", "The shares of the highest filled and the lowest empty state are means over any states that are degenerate with them. Those within 0.3 eV can differ, since a flatter band nearby can outweigh that state.", "These states are calculated without spin–orbit coupling, which would split Hg 5d and Tl 6p.", "The remaining notes are on the crystal's structure and ground state.", "r²SCAN+rVV10 puts Cu's and Ag's filled d levels too high, so such a compound's gap is typically 1 to 2 eV too narrow, and can close."], "caution": "Some of these results are doubtful; see the notes after them.", "values": {"filled_shells": {"Tl 6s": {"electrons_per_atom": 2.0, "centre_eV": -3.25, "lower_mark_eV": -4.9, "upper_mark_eV": -0.7}, "Tl 6p": {"electrons_per_atom": 0.8, "centre_eV": null, "lower_mark_eV": null, "upper_mark_eV": -1.7}, "Ag 4d": {"electrons_per_atom": 9.9, "centre_eV": -1.69, "lower_mark_eV": -3.2, "upper_mark_eV": -0.3}, "Hg 5d": {"electrons_per_atom": 9.9, "centre_eV": -6.2, "lower_mark_eV": -6.9, "upper_mark_eV": -4.6}, "Cl 3p": {"electrons_per_atom": 5.5, "centre_eV": -2.57, "lower_mark_eV": -4.9, "upper_mark_eV": -0.9}}, "shares_within_0.3_eV_of_the_valence_band_top_percent": {"Ag 4d": 50, "Cl 3p": 47, "the rest": 2}, "shares_within_0.3_eV_of_the_conduction_band_bottom_percent": {"Cl 3p": 31, "Tl 6p": 7, "Hg 5d": 3, "Tl 6s": 1, "the rest": 58}, "shares_of_the_highest_filled_state_percent": {"Ag 4d": 49, "Cl 3p": 49, "the rest": 1}, "shares_of_the_lowest_empty_state_percent": {"Cl 3p": 32, "Hg 5d": 3, "Tl 6s": 3, "Ag 4d": 1, "the rest": 61}}, "structure": {"cell": {"a": 13.795, "b": 11.383, "c": 7.104, "beta": 103.81}, "sites": [["Tl", "4e", 0, 0.1842, 0.25], ["Ag", "4e", 0, 0.5384, 0.25], ["Hg", "8f", 0.2367, 0.4014, 0.1621], ["Cl", "8f", 0.1288, 0.0213, 0.6023], ["Cl", "8f", 0.1182, 0.2836, -0.0559], ["Cl", "8f", 0.1283, 0.4006, 0.477]], "relaxed_in": "r²SCAN+rVV10", "starting_structure": "a calculated one from the Alexandria database"}, "ground_state": {"method": "r²SCAN+rVV10", "program": "our DFT code", "energy_above_hull_meV_per_atom": 29, "magnetic_order": "none"}, "notes_on_the_results": {"notes": ["Part of Tl 6p lies far down, among the s bands, which pull its lower mark down to −15.3 eV, and can pull its centre too, which comes out at −5.86 eV, so neither is given as a value.", "The rest of the states lies in shells that aren't named, such as most elements' outer s, or in no orbital, as between the atoms. At the conduction-band bottom it is so large that the named shells are a poor description. Most metals' empty p shells aren't projected on, so their neighbours' counts and shares take in part of that weight.", "The remaining notes are on the crystal's structure and ground state.", "The crystal's relaxation moved far from the starting structure."]}, "run_times": {"this_property": ["Our DFT code, r²SCAN+rVV10 single point with density of states (20 atoms, 36 k-points, 392-point k-mesh for the density of states): 5.0 min on 16 vCPUs (Intel Xeon)."]}}